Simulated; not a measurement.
{"material": "amorphous SiO₂/largely crystalline HfO₂ with an oxide layer of 50% Ag and 50% Ba", "family": "dipole layers between amorphous silica and largely crystalline hafnia", "design": {"dopant": "Ag", "codopant": "Ba", "share": 50}, "added_cations_1e14_per_cm2": {"Ag": 3.63, "Ba": 3.63}, "method": "Learned potentials made this structure. NEP89 quenched the two films, and PET-MAD relaxed them, and then, with every mass set to 25 u, melted the middle of the stack at 5000 K, held it at 3200 K for 4.5 ps, cooled it to 1400 K in 9 ps and then to 100 K, and relaxed it. r²SCAN at 500 eV (PAW, Γ point, dipole correction) then relaxed it for up to 12 steps, towards 0.12 eV/Å. Atoms tagged 0 stayed where the potentials put them, and those tagged 2 moved as one body. The undoped stacks' and crystalline oxides' values were calculated beforehand in the DFT code, with the same PAW files. A threshold shift is the vacuum step of a blank, which is the same stack with a layer of HfO₂, less this stack's.", "check_against_measurements": "This method missed its check: for six elements, differences between mean shifts were 0.32 V off, where 0.25 was allowed and predicting no change gives 0.44. That supports a large change's direction, and not its size. The other quantities are unchecked. No measured shift was compared for Ag. No measured shift was compared for Ba.", "limits": "There is no silicon channel, gate metal or fixed charge, and the layer was put at the interface by hand. The potentials have no explicit long-range electrostatics. PET-MAD's energies favour large dipoles more than r²SCAN's do, so it probably exaggerates differences between layers. The slab's free faces can set its gap. The melt's height is fixed by an assumed volume for each oxide, which the added thickness mostly repeats.", "note": "This is one small glass. Its step scatters from glass to glass by 0.6 to 1.2 V, depending on the layer, so only the mean of many is a prediction. A state's shares are as the DFT code divides it among the atoms, and another division would give other shares.", "zero_of_the_shifts": "The blank only adds HfO₂ to HfO₂, which should shift nothing, yet its vacuum step lies 0.26 ± 0.05 V from that of the stack with no layer, for an unknown cause. So the zero of these shifts is unsure by about that much, and those from the blank were mostly more negative than the measured ones.", "threshold_shift_of_all_cells_V": {"mean": -1.157, "standard_error": 0.089, "cells": 121, "mean_from_the_stack_with_no_layer": -0.899}, "r2SCAN": {"vacuum_step_hafnia_less_silica_eV": -1.175, "slab_gap_eV": 3.056, "highest_filled_state_shares": {"Si": 0.0, "O": 0.44, "Hf": 0.03, "Ba": 0.0, "Ag": 0.52}, "lowest_empty_state_shares": {"Si": 0.02, "O": 0.47, "Hf": 0.09, "Ba": 0.07, "Ag": 0.35}, "threshold_shift_V": -0.299, "largest_force_left_eV_per_angstrom": 0.082, "dopants": {"Ag": {"effective_coordination_number": 2.52, "oxygen_bond_angstrom": 2.155, "share_of_its_oxygens_on_Si": 0.12, "share_of_its_oxygens_on_Hf": 0.88}, "Ba": {"effective_coordination_number": 4.69, "oxygen_bond_angstrom": 2.671, "share_of_its_oxygens_on_Si": 0.39, "share_of_its_oxygens_on_Hf": 0.61}}, "Si_O_Si_bridges": 46, "oxygens_on_one_Si": 4, "O_O_bonds": 0}, "structure_from_the_learned_potentials": {"cell_angstrom": [10.5, 10.5, 29.0], "elements": "Si Si O O O O O Si O O Si O O O Si O O O Si O O Si Si O O O O Si O O O O Si O Si O Si O Si O O O O O Si O Si Si Si O O Si Si O O O O O O Si O O O O O Si O Si Si O Si O O O O Hf O Hf Hf Hf O O O O O O Hf Hf Hf O O O Hf Hf Hf O O O O O Hf O O O O Hf Hf O O Hf O Hf O O O Hf Hf O O O Hf Hf O O Hf O Hf Hf O Hf O Hf O O O O O O O O O O O O O Ba Ba O O O Ba Ag O Ag O Ba Ag Ag", "tags": "00011101010000001100100100011011000111101101111110000000010110110001011022212212211211211212211211212222111122221212121212111122212211111111222211111111111111", "positions_angstrom": [[7.484, 8.54, 6.144], [7.099, 0.85, 6.132], [1.597, 6.34, 5.801], [6.841, 2.447, 11.14], [5.43, 4.552, 11.991], [8.56, 8.188, 10.938], [4.735, 9.194, 8.81], [1.736, 9.107, 11.5], [6.748, 2.186, 5.266], [8.168, 0.187, 11.512], [2.865, 2.581, 6.269], [6.34, 3.605, 7.376], [8.898, 7.745, 6.19], [1.711, 3.65, 5.832], [1.023, 4.974, 6.443], [5.766, 0.5, 7.032], [2.424, 7.788, 17.744], [8.067, 4.622, 12.056], [5.43, 6.338, 5.907], [4.28, 2.982, 5.629], [9.915, 2.851, 11.423], [6.027, 9.98, 8.282], [9.657, 0.68, 7.962], [0.205, 5.295, 12.499], [5.428, 6.012, 7.522], [2.886, 7.628, 7.758], [1.308, 4.886, 8.045], [4.157, 5.255, 11.096], [1.317, 6.276, 10.308], [9.919, 5.189, 6.251], [6.614, 0.362, 9.484], [1.63, 7.698, 12.398], [6.574, 5.019, 8.159], [10.076, 2.051, 8.757], [5.82, 3.424, 5.836], [1.58, 3.018, 10.059], [6.759, 0.832, 11.015], [3.608, 1.984, 13.01], [1.486, 6.149, 11.901], [6.456, 7.503, 5.478], [3.677, 1.52, 10.32], [9.919, 4.599, 9.631], [7.07, 8.876, 7.692], [4.614, 6.713, 10.756], [6.782, 4.049, 11.202], [6.69, 4.731, 9.743], [9.582, 4.078, 12.44], [3.84, 0.925, 11.872], [9.227, 9.603, 10.728], [3.097, 2.569, 7.868], [2.08, 8.963, 5.672], [1.762, 10.338, 6.503], [2.645, 7.499, 6.154], [8.332, 1.097, 7.152], [2.472, 10.2, 7.946], [7.482, 9.965, 5.332], [10.321, 6.966, 8.202], [2.361, 8.76, 10.06], [4.007, 6.961, 5.464], [0.448, 5.753, 9.091], [5.429, 0.293, 11.828], [2.395, 1.121, 5.748], [9.436, 10.101, 9.16], [3.869, 4.168, 9.906], [0.201, 0.15, 6.832], [9.241, 6.435, 7.081], [7.943, 5.784, 7.772], [10.489, 3.078, 9.908], [3.154, 8.936, 8.68], [0.239, 9.756, 11.432], [3.077, 2.798, 9.489], [5.884, 4.93, 5.18], [5.591, 4.217, 21.804], [5.593, 7.718, 21.797], [8.118, 0.724, 21.998], [2.768, 9.556, 18.517], [8.116, 7.722, 21.995], [4.334, 0.717, 23.381], [5.462, 0.666, 19.742], [9.584, 4.22, 23.393], [2.864, 7.714, 21.988], [4.431, 9.204, 19.594], [4.059, 9.534, 16.268], [0.344, 0.73, 21.8], [4.32, 2.474, 19.92], [1.453, 0.724, 18.023], [4.336, 4.215, 23.387], [8.017, 2.746, 18.511], [4.878, 0.879, 16.428], [5.624, 2.469, 23.761], [3.459, 2.311, 16.464], [0.34, 4.218, 21.81], [9.584, 7.721, 23.382], [2.081, 5.762, 17.78], [0.159, 4.067, 19.654], [3.185, 2.463, 23.816], [6.467, 0.687, 17.867], [1.557, 2.467, 20.136], [0.376, 9.472, 23.744], [5.963, 1.738, 15.104], [1.753, 9.468, 22.277], [0.342, 7.716, 21.799], [2.868, 0.721, 21.991], [3.186, 9.465, 23.802], [0.299, 6.05, 16.864], [0.259, 0.715, 19.701], [5.376, 4.203, 19.617], [5.119, 6.958, 17.928], [8.435, 5.976, 23.815], [9.588, 0.722, 23.385], [5.595, 0.728, 21.802], [1.749, 2.468, 22.29], [3.952, 0.74, 18.342], [5.624, 9.469, 23.749], [9.006, 4.469, 18.596], [7.0, 5.97, 22.286], [2.855, 2.561, 18.445], [8.116, 4.221, 22.007], [7.39, 8.224, 18.054], [3.186, 5.97, 23.813], [6.001, 7.862, 19.529], [7.003, 9.472, 22.285], [1.637, 9.651, 20.146], [9.278, 9.678, 15.992], [8.248, 10.001, 17.636], [6.794, 2.41, 20.127], [4.333, 7.715, 23.376], [1.748, 5.965, 22.289], [8.437, 9.471, 23.813], [4.303, 7.456, 16.224], [0.375, 5.972, 23.761], [7.0, 2.472, 22.292], [8.948, 1.508, 17.277], [9.503, 2.296, 19.875], [6.852, 9.644, 20.197], [1.236, 5.812, 19.814], [6.505, 5.948, 20.111], [5.704, 6.957, 15.012], [1.229, 3.773, 17.92], [2.814, 10.142, 12.151], [8.437, 2.47, 23.82], [5.624, 5.969, 23.753], [0.376, 2.467, 23.764], [2.865, 4.217, 22.004], [2.858, 5.281, 12.176], [6.39, 7.796, 12.114], [0.354, 1.172, 15.575], [3.618, 4.54, 18.651], [3.125, 5.841, 16.041], [6.389, 3.855, 17.936], [7.492, 6.011, 16.862], [7.727, 2.53, 14.533], [9.566, 3.419, 13.945], [10.276, 4.762, 15.391], [9.53, 9.792, 19.104], [4.243, 3.884, 14.452], [10.34, 7.676, 19.51], [10.231, 7.929, 16.362]]}, "structure_after_r2SCAN": {"cell_angstrom": [10.5, 10.5, 29.0], "elements": "Si Si O O O O O Si O O Si O O O Si O O O Si O O Si Si O O O O Si O O O O Si O Si O Si O Si O O O O O Si O Si Si Si O O Si Si O O O O O O Si O O O O O Si O Si Si O Si O O O O Hf O Hf Hf Hf O O O O O O Hf Hf Hf O O O Hf Hf Hf O O O O O Hf O O O O Hf Hf O O Hf O Hf O O O Hf Hf O O O Hf Hf O O Hf O Hf Hf O Hf O Hf O O O O O O O O O O O O O Ba Ba O O O Ba Ag O Ag O Ba Ag Ag", "tags": "00011101010000001100100100011011000111101101111110000000010110110001011022212212211211211212211211212222111122221212121212111122212211111111222211111111111111", "positions_angstrom": [[7.484, 8.54, 6.144], [7.099, 0.85, 6.132], [1.597, 6.34, 5.801], [6.877, 2.462, 11.111], [5.478, 4.608, 11.902], [8.631, 8.174, 10.914], [4.735, 9.194, 8.81], [1.75, 9.124, 11.49], [6.748, 2.186, 5.266], [8.168, 0.172, 11.496], [2.865, 2.581, 6.269], [6.34, 3.605, 7.376], [8.898, 7.745, 6.19], [1.711, 3.65, 5.832], [1.023, 4.974, 6.443], [5.766, 0.5, 7.032], [2.553, 8.021, 17.264], [8.128, 4.614, 12.053], [5.43, 6.338, 5.907], [4.28, 2.982, 5.629], [9.962, 2.838, 11.406], [6.027, 9.98, 8.282], [9.657, 0.68, 7.962], [0.262, 5.318, 12.422], [5.428, 6.012, 7.522], [2.886, 7.628, 7.758], [1.308, 4.886, 8.045], [4.206, 5.288, 10.989], [1.356, 6.312, 10.26], [9.919, 5.189, 6.251], [6.606, 0.352, 9.493], [1.652, 7.717, 12.379], [6.574, 5.019, 8.159], [10.076, 2.051, 8.757], [5.82, 3.424, 5.836], [1.605, 3.036, 10.049], [6.767, 0.851, 11.016], [3.506, 2.004, 12.995], [1.537, 6.176, 11.846], [6.456, 7.503, 5.478], [3.679, 1.519, 10.309], [9.94, 4.604, 9.64], [7.07, 8.876, 7.692], [4.634, 6.733, 10.597], [6.845, 4.064, 11.183], [6.754, 4.724, 9.723], [9.66, 4.092, 12.4], [3.828, 0.955, 11.869], [9.248, 9.604, 10.716], [3.097, 2.569, 7.868], [2.08, 8.963, 5.672], [1.762, 10.338, 6.503], [2.645, 7.499, 6.154], [8.332, 1.097, 7.152], [2.472, 10.2, 7.946], [7.482, 9.965, 5.332], [10.321, 6.966, 8.202], [2.383, 8.769, 10.063], [4.007, 6.961, 5.464], [0.453, 5.76, 9.086], [5.425, 0.348, 11.838], [2.395, 1.121, 5.748], [9.438, 10.102, 9.151], [3.914, 4.158, 9.847], [0.201, 0.15, 6.832], [9.241, 6.435, 7.081], [7.943, 5.784, 7.772], [10.516, 3.08, 9.891], [3.154, 8.936, 8.68], [0.264, 9.786, 11.406], [3.094, 2.799, 9.478], [5.884, 4.93, 5.18], [5.693, 4.43, 21.275], [5.695, 7.93, 21.268], [8.22, 0.937, 21.469], [2.878, 9.784, 18.028], [8.218, 7.935, 21.466], [4.436, 0.93, 22.852], [5.606, 0.879, 19.212], [9.686, 4.433, 22.864], [2.966, 7.927, 21.459], [4.552, 9.422, 19.077], [4.071, 9.741, 15.76], [0.446, 0.943, 21.271], [4.448, 2.691, 19.424], [1.57, 0.931, 17.521], [4.438, 4.428, 22.858], [8.141, 2.964, 17.948], [4.902, 1.06, 15.929], [5.726, 2.682, 23.232], [3.484, 2.482, 16.004], [0.442, 4.43, 21.281], [9.686, 7.933, 22.853], [2.22, 6.013, 17.382], [0.254, 4.29, 19.147], [3.287, 2.676, 23.287], [6.566, 0.883, 17.311], [1.652, 2.675, 19.623], [0.478, 9.685, 23.215], [5.987, 1.928, 14.628], [1.855, 9.681, 21.748], [0.444, 7.929, 21.27], [2.97, 0.933, 21.462], [3.288, 9.678, 23.273], [0.386, 6.35, 16.608], [0.358, 0.921, 19.177], [5.52, 4.407, 19.097], [5.214, 7.19, 17.408], [8.537, 6.188, 23.286], [9.69, 0.934, 22.856], [5.697, 0.94, 21.273], [1.85, 2.68, 21.761], [4.066, 0.963, 17.864], [5.726, 9.681, 23.22], [9.108, 4.693, 18.076], [7.102, 6.183, 21.757], [2.969, 2.785, 17.989], [8.218, 4.434, 21.478], [7.481, 8.486, 17.496], [3.288, 6.183, 23.284], [6.121, 8.088, 19.0], [7.105, 9.685, 21.756], [1.723, 9.852, 19.625], [9.409, 9.899, 15.385], [8.371, 10.238, 17.011], [6.919, 2.637, 19.578], [4.435, 7.928, 22.847], [1.85, 6.178, 21.76], [8.539, 9.684, 23.284], [4.344, 7.679, 15.735], [0.477, 6.185, 23.232], [7.102, 2.684, 21.763], [9.063, 1.749, 16.683], [9.615, 2.511, 19.31], [6.97, 9.857, 19.675], [1.403, 6.0, 19.387], [6.624, 6.162, 19.567], [5.758, 7.166, 14.523], [1.353, 4.022, 17.437], [2.828, 10.146, 12.156], [8.538, 2.683, 23.291], [5.726, 6.182, 23.224], [0.478, 2.68, 23.235], [2.967, 4.429, 21.475], [2.923, 5.324, 12.084], [6.36, 7.931, 11.965], [0.683, 1.305, 14.994], [3.766, 4.75, 18.143], [3.18, 6.067, 15.583], [6.497, 4.069, 17.382], [7.592, 6.257, 16.352], [7.876, 2.594, 14.434], [9.748, 3.445, 13.895], [10.402, 4.84, 15.312], [9.622, 10.054, 18.501], [4.351, 4.112, 14.246], [10.386, 7.885, 18.98], [10.35, 8.158, 15.858]]}, "run_times": ["melt and quench of 2 cells with the learned potential PET-MAD, 64 runs (158 atoms): 1,926 to 5,491 s each on 4 vCPUs (AMD EPYC, Intel Xeon).", "r²SCAN relaxation, 122 runs (158 atoms): 113 to 1,238 s each on 16 vCPUs (AMD EPYC, Intel Xeon).", "HSE06 single point, 3 runs (158 atoms): 436 to 869 s each on 16 vCPUs (AMD EPYC, Intel Xeon)."]}